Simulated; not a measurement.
{"formula": "YScPt2", "space_group": "P2_1/m", "property": "Bader charges", "method": {"name": "r²SCAN, with Bader's analysis of the density", "program": "our DFT code", "known_error": "In our tests on over 100 crystals, our DFT code's and VASP's mean charges of an element differed by 0.01 e in the median, and by about 0.3 e at most, in perchlorates, where our DFT code's match a calculation with all the electrons."}, "notes": ["Sites are numbered by element in the order of the structure's list, and are given only where an element's atoms differ by 0.05 e or more.", "A Bader charge is not an oxidation state: in a salt it's usually smaller, and in an alloy it also counts how the atoms share the space.", "Our own script averages the atoms' charges, and gives any maximum of the density on a bond between two like atoms of a non-metal or metalloid to those atoms.", "Electrons between the atoms, as in an electride, count as an atom's unless the density has a maximum there.", "The values leave out spin–orbit coupling."], "structure": {"cell": {"a": 5.731, "b": 4.521, "c": 6.582, "beta": 111.54}, "sites": [["Y", "2e", 0.1739, 0.25, 0.3917], ["Sc", "2e", 0.633, 0.25, 0.8931], ["Pt", "2e", 0.1152, 0.25, 0.8918], ["Pt", "2e", 0.6363, 0.25, 0.2953]], "relaxed_in": "r²SCAN", "starting_structure": "a calculated one from the Alexandria database"}, "values": {"mean_charges_e": {"Y": 1.77, "Sc": 1.63, "Pt": -1.7}, "charges_of_unlike_sites_e": {"Pt1": -1.54, "Pt2": -1.85}, "mean_basin_volumes_Å3": {"Y": 14.7, "Sc": 10.3, "Pt": 27.2}}, "ground_state": {"method": "r²SCAN", "program": "our DFT code", "energy_above_hull_meV_per_atom": 49, "magnetic_order": "none"}, "notes_on_the_results": {"notes": ["The remaining notes are on the crystal's structure and ground state.", "The crystal lies 49 meV per atom above another structure of this formula, one from our own calculations in space group Cmcm."]}, "run_times": {"this_property": ["Our DFT code, r²SCAN single point with Bader charges (8 atoms, 560 k-points): 11 s on 16 vCPUs (AMD EPYC)."]}}